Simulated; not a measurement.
{"formula": "AsS2", "space_group": "C2/m", "property": "lattice thermal conductivity", "of": {"temperature_K": 300}, "method": {"name": "harmonic phonons by finite displacements in r²SCAN+rVV10", "program": "Our DFT code for the forces and phonopy 4.13 for the interpolation, with our own scripts for the force constants and sums", "known_error": "In our tests of r²SCAN, 11 of 136 crystals with a measured structure had an imaginary mode, and in 7 crystals whose lowest mode was at 20i to 73i cm⁻¹, VASP's lay within 9 cm⁻¹ of it."}, "notes": ["The remaining notes are on the crystal's structure and ground state.", "The gap in r²SCAN+rVV10 is typically 20 to 30% too narrow, by our tests."], "caution": "Some of these results are doubtful; see the notes after them.", "values": {"conductivity_W_per_m_K": null}, "structure": {"cell": {"a": 14.67, "b": 3.686, "c": 11.421, "beta": 123.25}, "sites": [["As", "4i", 0.1286, 0, 0.4382], ["As", "4i", 0.1812, 0, 0.0598], ["S", "4i", 0.1718, 0, 0.8567], ["S", "4i", 0.2917, 0, 0.643], ["S", "4i", 0.4161, 0, 0.4415], ["S", "4i", 0.4691, 0, 0.0624]], "relaxed_in": "r²SCAN+rVV10", "starting_structure": "a guess, made by putting other elements into another crystal's structure, and relaxing or resizing it with learned potentials"}, "ground_state": {"method": "r²SCAN+rVV10", "program": "our DFT code", "energy_above_hull_meV_per_atom": 59, "magnetic_order": "none"}, "notes_on_the_results": {"notes": ["No conductivity was calculated, since the Boltzmann equation needs every phonon to be real.", "There are imaginary modes at 6 of the 6 wavevectors that were calculated. The lowest calculated mode is 120i cm⁻¹ at Γ. It has 55% of its kinetic energy on S and 45% on As, and moves the atoms mostly along b. S moves furthest. So the crystal would distort at 0 K, unless zero-point motion prevents it. Heat can make such a structure stable, which harmonic phonons can't show.", "The remaining notes are on the crystal's structure and ground state.", "Another structure of this formula, one from OQMD in space group C2, lies 44 meV per atom below the crystal.", "Another structure of this formula, one from the Materials Project in space group P2_1, whose strongest bonds, judged by their lengths, form chains, lies 41 meV per atom below the crystal."]}, "run_times": {"this_property": ["Our DFT code, r²SCAN+rVV10 single point, 97 runs: from 8 s (12 atoms, 160 k-points) to 33 s (24 atoms, 80 k-points) on 16 vCPUs, summing to 36 min.", "Our DFT code, r²SCAN DFPT permittivity and Born charges with their ground state (12 atoms, 108 k-points, further k-points of its own for the field's response): 76 s on 16 vCPUs (AMD EPYC).", "phonopy, phonon spectrum and thermal properties from given force constants (12 atoms): 4 s on 4 vCPUs (AMD EPYC).", "phonopy, phonon density of states from given force constants (12 atoms): 3 s on 4 vCPUs (AMD EPYC).", "Together these used 10 vCPU-hours."]}}